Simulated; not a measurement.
{"material": "amorphous Ge₃₉Se₄₀Te₂₁", "family": "infrared chalcogenide glasses", "design": {"base": "Te", "second": "Ge", "second_percent": 39, "third": "Se", "third_percent": 40, "fourth": null, "fourth_percent": 0}, "nominal_atomic_percent": {"Ge": 39.0, "Se": 40.0, "Te": 21.0}, "method": "One cell of this glass, which learned potentials quenched from the melt and DFT then relaxed. One cell's values scatter about the glass's. The melts were cooled under a load, which was chosen to bring six trial glasses near their measured densities. So fast a quench leaves more disorder than a real glass has, and the composition may really crystallise or unmix. VASP then calculated the cells in r²SCAN+rVV10 at one k-point, without spin. A cell counts as relaxed if no force is over 0.15 eV/Å. A learned potential proposes how the ions follow a strain or a field, and directions in which it slides are pinned. That can leave one cell's modulus a fifth too high. The moduli are Voigt's averages, an upper bound. Neighbours are counted within 0.4 Å of the sum of their covalent radii but not across four-membered rings, and their means are over the atoms. The mean bond length averages each kind of bond's median. The formation energy is from the elements' crystals and molecules, whose runs had their own cutoff and k-meshes, with no correction. The electrons' responses are plain r²SCAN's. The spectrum is of independent electrons on a finer mesh, with the empty bands raised by HSE06's shift. Tauc's line is fitted where α is 100,000 to 400,000 per cm. The index is at 1550 nm, from that spectrum alone. The index leaves out the defects' absorption, below the Tauc gap or under 0.25 eV in r²SCAN. A nearly gapless cell's index can be a fifth from the others'.", "check_against_measurements": {"summary": "Against measurements on chalcogenide films and glasses, this method's mean error, and its root-mean-square error in a change, were: density 3% low and 4% (32 cases, and 1 with no value); Young's modulus 14% low and 20% (32 cases); index 7% high and 11% (18 cases); dielectric constant κ 4% high and 24% (8 cases, and 2 with no value); Tauc gap 22% low and 29% (27 cases). Over amorphous materials of all sorts, they were 1% high and 2% for 50 bond lengths, and 1% high and 13% for 53 coordination numbers. Between like materials the Tauc gap did no better than predicting no change. There were too few cases to judge dielectric constant κ. No formation energy or thermal conductivity was compared.", "properties": {"density": {"bar": "met", "least_change_taken_as_resolved": "10%"}, "Young's modulus": {"bar": "missed, with an error in a change of 20%, against a bar of 13% and 44% for predicting no change", "least_change_taken_as_resolved": "22%"}, "refractive index": {"bar": "missed, with an error in a change of 11%, against a bar of 3.5% and 22% for predicting no change", "least_change_taken_as_resolved": "13%"}, "mean bond length": {"bar": "missed, with an error in a change of 2.7% among films, against a bar of 2% and 22% for predicting no change", "least_change_taken_as_resolved": "4%"}, "mean coordination number": {"bar": "missed, with an error in a change of 13% (15% among films), against a bar of 10% and 69% for predicting no change", "least_change_taken_as_resolved": "17%"}}, "failed": {"Tauc gap, between like materials": "an error in a change of 29%, against a bar of 9% and 24% for predicting no change"}}, "atoms_in_the_cell": {"Ge": 39, "Se": 40, "Te": 21}, "density_g_per_cm3": 4.833, "youngs_modulus_gpa": 21.9, "mean_coordination": 2.78, "mean_bond_length_angstrom": 2.501, "formation_energy_ev_per_atom": -0.099, "bulk_modulus_gpa": 17.742, "shear_modulus_gpa": 8.461, "failures": [], "structure_from_the_learned_potential": {"cubic_cell_side_angstrom": 14.319, "positions_angstrom": {"Ge": [[0.806, 11.635, 12.35], [3.143, 9.04, 3.054], [3.661, 1.65, 0.489], [0.183, 6.981, 12.776], [10.699, 9.794, 4.619], [9.271, 4.964, 3.374], [4.438, 11.213, 11.016], [6.95, 1.714, 13.767], [11.514, 5.275, 9.833], [10.68, 13.277, 4.409], [2.634, 6.438, 7.389], [4.735, 11.495, 3.987], [2.212, 13.534, 6.034], [13.675, 5.282, 6.175], [11.698, 13.748, 12.165], [13.381, 11.727, 6.17], [6.824, 1.552, 2.839], [6.411, 7.333, 12.367], [12.876, 3.964, 2.214], [5.946, 6.091, 6.759], [0.147, 7.847, 1.394], [12.13, 10.511, 0.182], [7.549, 12.281, 9.245], [1.305, 0.794, 11.815], [9.803, 2.66, 4.388], [6.272, 3.989, 0.151], [9.179, 10.498, 2.69], [2.996, 0.386, 9.892], [10.631, 11.661, 7.685], [7.356, 10.406, 14.294], [12.472, 2.585, 11.883], [3.272, 3.089, 6.471], [6.608, 0.67, 10.439], [12.89, 8.398, 11.495], [7.921, 8.825, 9.015], [13.802, 1.538, 5.455], [9.034, 4.549, 7.323], [5.815, 7.355, 8.918], [2.887, 8.139, 11.035]], "Se": [[14.081, 13.421, 11.034], [1.336, 11.411, 6.669], [8.053, 0.961, 4.756], [0.116, 5.624, 0.456], [12.186, 1.278, 13.787], [1.49, 6.103, 11.06], [3.94, 5.943, 5.429], [0.448, 2.915, 11.251], [11.837, 4.883, 12.146], [8.215, 1.776, 11.786], [3.546, 12.551, 9.184], [12.171, 8.495, 1.469], [5.107, 6.059, 10.815], [6.559, 12.715, 11.433], [12.538, 11.494, 3.932], [3.049, 12.138, 12.893], [10.479, 2.803, 6.668], [1.866, 0.99, 7.728], [3.605, 8.38, 8.482], [2.992, 11.318, 2.358], [0.97, 14.292, 4.176], [4.717, 2.04, 10.096], [5.094, 0.279, 13.496], [2.829, 4.405, 8.542], [9.752, 11.634, 9.869], [7.764, 9.06, 11.549], [1.341, 8.792, 13.878], [8.347, 0.896, 1.144], [14.066, 11.898, 0.181], [4.425, 9.378, 5.041], [1.018, 8.095, 3.578], [11.579, 7.647, 9.645], [4.566, 13.22, 5.678], [6.369, 10.622, 8.157], [11.316, 9.931, 12.359], [9.133, 11.338, 5.893], [6.848, 3.9, 6.657], [7.502, 0.129, 8.309], [12.352, 10.037, 7.509], [9.211, 4.636, 9.674]], "Te": [[4.461, 7.27, 1.665], [10.347, 12.243, 1.016], [6.903, 11.984, 2.545], [0.38, 7.549, 6.964], [4.965, 8.984, 13.893], [11.257, 1.201, 10.12], [6.604, 4.189, 2.752], [9.672, 6.98, 6.568], [1.242, 0.85, 0.167], [1.088, 3.769, 4.882], [13.33, 3.987, 8.433], [11.977, 1.418, 3.377], [7.987, 5.62, 13.454], [7.376, 7.655, 5.221], [3.753, 4.134, 14.007], [12.011, 13.839, 7.024], [0.528, 9.851, 10.395], [10.52, 4.481, 1.089], [4.271, 0.931, 2.944], [12.119, 5.758, 4.135], [8.585, 8.451, 1.269]]}}, "structure_relaxed_by_dft": {"cubic_cell_side_angstrom": 14.389, "positions_angstrom": {"Ge": [[0.806, 11.841, 12.415], [3.229, 9.055, 3.025], [3.535, 1.703, 0.633], [0.282, 7.002, 12.826], [10.654, 9.888, 4.617], [9.377, 5.056, 3.418], [4.387, 11.499, 11.104], [6.922, 1.702, 13.931], [11.585, 5.27, 9.88], [10.653, 13.395, 4.535], [2.589, 6.32, 7.346], [4.851, 11.516, 4.012], [2.188, 13.534, 5.797], [13.664, 5.12, 6.134], [11.865, 13.781, 12.293], [13.436, 11.773, 6.131], [6.759, 1.662, 3.008], [6.415, 7.258, 12.342], [12.888, 3.765, 2.075], [5.954, 6.189, 6.718], [0.178, 7.853, 1.402], [12.202, 10.509, 0.204], [7.618, 12.329, 9.436], [1.541, 0.93, 12.209], [9.8, 2.682, 4.393], [6.241, 3.987, 0.202], [9.106, 10.503, 2.635], [2.979, 0.821, 9.944], [10.683, 11.695, 7.735], [7.604, 10.233, 13.922], [12.511, 2.587, 11.974], [3.223, 2.896, 6.356], [6.871, 0.765, 10.601], [13.008, 8.351, 11.548], [7.833, 8.919, 8.917], [13.964, 1.388, 5.344], [9.125, 4.613, 7.302], [5.743, 7.409, 8.871], [2.905, 8.261, 11.0]], "Se": [[14.268, 13.704, 11.193], [1.32, 11.468, 6.627], [7.98, 1.103, 4.943], [0.096, 5.652, 0.409], [12.156, 1.3, 13.9], [1.639, 6.151, 11.128], [3.963, 6.004, 5.387], [0.381, 2.962, 11.411], [11.786, 4.891, 12.206], [8.487, 1.645, 12.122], [3.446, 12.883, 9.378], [12.302, 8.588, 1.638], [5.175, 6.017, 10.738], [6.641, 12.885, 11.588], [12.477, 11.623, 3.914], [3.008, 12.195, 13.127], [10.552, 2.842, 6.669], [1.851, 0.918, 7.372], [3.486, 8.326, 8.442], [3.047, 11.352, 2.436], [0.835, 14.104, 3.954], [5.079, 2.163, 10.248], [5.002, 0.323, 13.697], [2.791, 4.271, 8.469], [9.829, 11.534, 9.938], [7.983, 8.845, 11.553], [1.318, 8.871, 13.977], [8.27, 0.925, 1.333], [14.038, 12.016, 0.139], [4.495, 9.375, 5.049], [1.158, 7.997, 3.558], [11.687, 7.653, 9.673], [4.558, 13.202, 5.694], [6.276, 10.777, 8.347], [11.369, 9.757, 12.509], [9.129, 11.44, 5.97], [6.921, 4.03, 6.63], [7.738, 0.085, 8.48], [12.431, 10.089, 7.507], [9.273, 4.655, 9.659]], "Te": [[4.76, 7.477, 1.62], [10.349, 12.198, 0.96], [6.947, 12.128, 2.585], [0.324, 7.408, 6.886], [5.004, 9.049, 13.767], [11.227, 1.154, 10.266], [6.638, 4.282, 2.801], [9.807, 7.019, 6.517], [1.0, 1.231, 0.478], [1.065, 3.724, 4.744], [13.464, 3.97, 8.541], [11.942, 1.367, 3.344], [7.967, 5.606, 13.551], [7.412, 7.946, 5.4], [3.718, 4.159, 14.151], [12.105, 13.888, 7.051], [0.523, 9.974, 10.516], [10.525, 4.5, 1.07], [4.233, 1.007, 3.07], [12.253, 5.682, 3.955], [8.637, 8.401, 1.192]]}}, "run_times": ["melt and quench on a learned NEP in LAMMPS, and an anneal on PET-MAD-S 1.6, 6 runs (100 atoms): 1,011 to 1,357 s each on 4 vCPUs (AMD EPYC, Intel Xeon).", "r²SCAN+rVV10 relaxation in VASP, 6 runs (100 atoms): 500 to 824 s each on 16 vCPUs (AMD EPYC, Intel Xeon).", "r²SCAN response to a field in VASP, 4 runs (100 atoms): 1,568 to 3,337 s each on 16 vCPUs (AMD EPYC, Intel Xeon).", "r²SCAN+rVV10 force constants in VASP, 4 runs (100 atoms): 409 to 766 s each on 16 vCPUs (AMD EPYC, Intel Xeon).", "r²SCAN+rVV10 elastic constants in VASP, 6 runs (100 atoms): 538 to 846 s each on 16 vCPUs (AMD EPYC, Intel Xeon).", "HSE06 levels in VASP, 4 runs (100 atoms): 243 to 286 s each on 16 vCPUs (AMD EPYC).", "r²SCAN optical spectrum in VASP, 4 runs (100 atoms): 351 to 716 s each on 16 vCPUs (AMD EPYC, Intel Xeon)."]}